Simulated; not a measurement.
{"formula": "GeNb3S6", "space_group": "P6_3/mcm", "property": "Raman spectrum", "method": {"name": "harmonic modes at Γ, from force constants by perturbation theory in r²SCAN", "program": "The DFT code, with our own scripts for the modes and their symmetries", "known_error": "In our tests on 8 metals, half of 23 measured Raman lines were met within 2.1%, but three were 13 to 15% off."}, "notes": ["Only a few kinds of bond are examined in naming a mode's motion, so it may also stretch others.", "The lines' areas aren't calculated.", "The k-points can move a metal's low modes far: in our tests a denser mesh raised one by half in one metal, and made a large imaginary one real in another."], "caution": "Some of these results are doubtful; see the notes after them.", "structure": {"cell": {"a": 5.81, "c": 13.557}, "sites": [["Ge", "2b", 0, 0, 0], ["Nb", "2a", 0, 0, 0.25], ["Nb", "4c", "1/3", "2/3", 0.25], ["S", "12k", 0.3339, 0, 0.135]], "relaxed_in": "r²SCAN", "starting_structure": "a measured one from the Crystallography Open Database"}, "values": {"lines_allowed_by_symmetry": 11, "strongest_line_cm-1": null, "strongest_line_percent_of_area": null, "strongest_line_efficiency_1e-9_per_cm_per_sr": null, "total_efficiency_1e-9_per_cm_per_sr": null, "lines": [{"frequency_cm-1": 48, "symmetry": "E2g", "kinetic_energy_and_motion": "Nb 61%, S 39%"}, {"frequency_cm-1": 171, "symmetry": "E2g", "kinetic_energy_and_motion": "Nb 74%, S 26%"}, {"frequency_cm-1": 195, "symmetry": "E2g", "kinetic_energy_and_motion": "Nb 83%, S 17%"}, {"frequency_cm-1": 255, "symmetry": "E1g", "kinetic_energy_and_motion": "S 100%"}, {"frequency_cm-1": 283, "symmetry": "E1g", "kinetic_energy_and_motion": "S 100%; stretches Nb–S"}, {"frequency_cm-1": 313, "symmetry": "A1g", "kinetic_energy_and_motion": "S 100%"}, {"frequency_cm-1": 326, "symmetry": "E1g", "kinetic_energy_and_motion": "S 100%"}, {"frequency_cm-1": 332, "symmetry": "E2g", "kinetic_energy_and_motion": "S 76%, Nb 24%; stretches Nb–S"}, {"frequency_cm-1": 349, "symmetry": "E2g", "kinetic_energy_and_motion": "S 64%, Nb 36%; stretches Nb–S"}, {"frequency_cm-1": 360, "symmetry": "E2g", "kinetic_energy_and_motion": "S 79%, Nb 21%; stretches Nb–S"}, {"frequency_cm-1": 364, "symmetry": "A1g", "kinetic_energy_and_motion": "S 100%; stretches Nb–S"}], "optical_modes_by_where_symmetry_allows_them": {"Raman": "2A1g + 3E1g + 6E2g", "infrared": "4A2u + 6E1u", "neither Raman nor infrared": "2A1u + A2g + 2B1g + 3B1u + 4B2g + B2u + 4E2u"}}, "ground_state": {"method": "r²SCAN", "program": "dft", "energy_above_hull_meV_per_atom": 0, "magnetic_order": "none"}, "notes_on_the_results": {"notes": ["In r²SCAN the crystal has no gap, so any laser would be in resonance.", "A separate calculation of its harmonic spectrum, by frozen waves, found no imaginary mode at its own wavevectors."]}, "run_times": {"this_property": ["r²SCAN DFPT Γ-point phonons with their ground state (20 atoms, 324 k-points): 34 min on 16 vCPUs (AMD EPYC)."]}}